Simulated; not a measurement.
{"formula": "Cu2HfSe3", "space_group": "P2_1/m", "property": "band gap", "method": {"name": "HSE06, without phonons or spin–orbit coupling, but for the values that name the coupling", "program": "dft", "known_error": "In our tests on nine compounds of Cu with an early transition metal, HSE06 was usually too wide, by 0.3 eV on average, and in two such oxides of Ag it was within 0.25."}, "notes": ["HSE06's band edges were sought on its k-mesh, at points where the ground state's bands lie at or near their edges, and where its own levels pointed to a narrower gap. So a place that symmetry doesn't fix is usually taken from those bands, and is only rough.", "The change that spin–orbit coupling makes to the gap is from HSE06 made self-consistent with it.", "Coordinates of k are in the reciprocal axes of the conventional cell."], "structure": {"cell": {"a": 7.028, "b": 3.747, "c": 9.978, "beta": 101.55}, "sites": [["Cu", "2e", 0.0574, 0.25, 0.4256], ["Cu", "2e", 0.5827, 0.25, 0.0827], ["Hf", "2e", 0.243, 0.25, 0.7073], ["Se", "2e", 0.5869, 0.25, 0.8355], ["Se", "2e", 0.7216, 0.25, 0.491], ["Se", "2e", 0.9357, 0.25, 0.1762]], "relaxed_in": "r²SCAN+rVV10", "starting_structure": "a calculated one from the Alexandria database"}, "values": {"band_gap_eV": 1.11, "gap_type": "indirect", "valence_top_at": "zone-boundary point k = (0.5, 0, 0)", "conduction_bottom_at": "near k = (0.21, 0, −0.4)", "least_direct_gap_eV": 1.15, "least_direct_gap_at": "near k = (0.26, 0, −0.41)", "band_gap_with_spin_orbit_eV": 1.12, "least_direct_gap_with_spin_orbit_eV": 1.15}, "ground_state": {"method": "r²SCAN+rVV10", "program": "dft", "energy_above_hull_meV_per_atom": 44, "band_gap_eV": 0.56, "band_gap_with_spin_orbit_eV": 0.57, "magnetic_order": "none"}, "notes_on_the_results": {"notes": ["The remaining notes are on the crystal's structure and ground state.", "The crystal lies 44 meV per atom above another structure of this formula, one built by analogy with a form of Cu₂HfTe₃, in space group C2/m."]}, "run_times": {"this_property": ["HSE06 single point with band energies, 2 runs (12 atoms): 20 s (18 k-points, bands at 3 k-points) and 39 s (70 k-points, bands at 6 k-points) on 16 vCPUs (AMD EPYC).", "HSE06+SOC single point with band energies (12 atoms, 18 k-points, bands at 3 k-points): 78 s on 32 vCPUs (AMD EPYC).", "Together these used 57 vCPU-minutes."]}}